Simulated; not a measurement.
{"title": "Ti dissolved in WSi₂", "series": ["Guests in WSi₂, between the sites", "Guests in WSi₂, on the Si site", "Guests in WSi₂, on the W site", "Ti in silicides, between the sites", "Ti in silicides, on a metal's site", "Ti in silicides, on a non-metal's site"], "method": "Plane-wave PAW DFT in our DFT code, in a neutral periodic cell of the ideal crystal, of fixed size, at 0 K, with no zero-point energy or spin–orbit coupling. The learned potential PET-OMat-S 1.0 proposed starting structures, and gives none of the values. r²SCAN relaxed them with quicker settings: a 2×2×2 k-mesh, a smearing of 0.2 eV, coarser grids, larger cores for a host's late metals, and plane waves that fade out around 390 eV. r²SCAN's energies are single points at those structures, on a 5×5×5 mesh (interpolated from a coarser one) with that cutoff at 390 eV and a search for lower electronic and magnetic states, and are extrapolated from a smearing of 0.1 eV to none. PBEsol, RPBE and optB86b-vdW gave single points on the coarse mesh, with spin only where r²SCAN has moments and with those structures stretched to each one's own lattice, and take r²SCAN's correction for the mesh.", "definitions": "A solution energy is that of putting one guest atom in the crystal, and is positive where that costs energy. The guest comes from hexagonal close-packed Ti. A removed host atom goes to a reservoir at either of two limits. Each is where the host meets that pure element (body-centred cubic W; diamond-cubic Si) or, if that comes first, where the other element's vacancies cost nothing. Each method has its own limits, which are named as in r²SCAN. These are outer bounds, which ignore antisites, the host's other compounds and any that the guest would form. A relaxation volume is by how much the defect would swell the crystal at a fixed shape (which the bulk modulus also assumes), from the cell's pressure. The strain energy is roughly what that swelling would take off the solution energy, and hasn't been taken off. A route's highest saddle includes the making of any vacancy, and so is its activation energy in equilibrium, along its easiest direction. Routes and sites that aren't listed aren't compared, and may be lower.", "known_errors": "These solution energies haven't been checked against measurements. Interstitials' barriers in compounds haven't been checked against measurements. In compounds, activation energies were on average 51% off the measured ones, and 9 of 10 were too high. That misses our mark for the values. In tests, a final mesh 1.6 times as dense moved 9 solution energies by 0.03 eV on average (0.9% of their size, and 0.06 eV at most). Cells of twice the size moved 15 solution energies by 0.05 eV on average (1.4% of their size, and 0.19 eV at most). VASP in our DFT code's place moved 9 solution energies by 0.01 eV on average (0.3% of their size, and 0.03 eV at most).", "doubts": ["Some of these results are doubtful; see the notes after them."], "host": {"name": "WSi₂", "structure": "tetragonal MoSi₂ type", "space_group": "I4/mmm (139)", "r²SCAN lattice constants, Å": [3.212, 3.212, 7.804], "r²SCAN bulk modulus, GPa": 234, "supercell": "192 sites, at least 15.03 Å from their images", "formation energy, eV per atom": {"r²SCAN": -0.31, "PBEsol": -0.45, "RPBE": -0.3, "optB86b-vdW": -0.31}, "r²SCAN mean Bader charges, e": {"W": 0.09, "Si": -0.04}, "r²SCAN chemical potentials, in eV from the pure elements'": {"W-rich": {"W": 0.0, "Si": -0.47}, "Si-rich": {"W": -0.94, "Si": 0.0}}}, "sites": {"on the W site": {"solution energy, eV": {"against pure W": {"r²SCAN": -0.31, "PBEsol": -0.42, "RPBE": -0.38, "optB86b-vdW": -0.46}, "W-rich": {"r²SCAN": -0.31, "PBEsol": -0.42, "RPBE": -0.38, "optB86b-vdW": -0.46}, "Si-rich": {"r²SCAN": -1.24, "PBEsol": -1.76, "RPBE": -1.29, "optB86b-vdW": -1.39}}, "agreement": "r²SCAN, PBEsol, RPBE and optB86b-vdW put its value against pure W from -0.46 to -0.31 eV, a spread of 48% of r²SCAN's value.", "in r²SCAN": {"guest's nearest atoms' distances, Å": {"Si": [2.58, 2.58, 2.59, 2.59, 2.59, 2.59, 2.59, 2.59, 2.59, 2.59], "W": [3.23, 3.23, 3.23, 3.23]}, "guest's Bader charge, e": 1.16, "guest's Bader volume, Å³": 9.1, "guest's moment, μB": 0.0, "relaxation volume, Å³": 0.9, "those distances in the perfect crystal, Å": {"Si": [2.61, 2.61, 2.61, 2.61, 2.61, 2.61, 2.61, 2.61, 2.61, 2.61], "W": [3.21, 3.21, 3.21, 3.21]}, "guest's distance from the site, Å": 0.0, "largest move of a host atom, Å": 0.04, "strain energy of the fixed cell, eV": 0.0, "atoms around the guest (x y z from it, Å)": "Si 0.00 0.00 -2.58; Si 0.00 0.00 2.58; Si 1.59 1.59 -1.28; Si -1.59 -1.59 -1.28; Si 1.59 1.59 1.28; Si 1.59 -1.59 -1.28; Si -1.59 1.59 -1.28; Si 1.59 -1.59 1.28; Si -1.59 -1.59 1.28; Si -1.59 1.59 1.28; W 3.23 0.00 0.00; W -3.23 0.00 0.00; W 0.00 3.23 0.00; W 0.00 -3.23 0.00"}}, "on the Si site": {"solution energy, eV": {"against pure Si": {"r²SCAN": 0.89, "PBEsol": 1.15, "RPBE": 0.91, "optB86b-vdW": 0.84}, "W-rich": {"r²SCAN": 0.43, "PBEsol": 0.48, "RPBE": 0.46, "optB86b-vdW": 0.37}, "Si-rich": {"r²SCAN": 0.89, "PBEsol": 1.15, "RPBE": 0.91, "optB86b-vdW": 0.84}}, "agreement": "r²SCAN, PBEsol, RPBE and optB86b-vdW put its value against pure Si from 0.84 to 1.15 eV, a spread of 35% of r²SCAN's value.", "in r²SCAN": {"guest's nearest atoms' distances, Å": {"Si": [2.6, 2.65, 2.65, 2.65, 2.65, 3.18, 3.18, 3.18, 3.18], "W": [2.63, 2.66, 2.66, 2.67, 2.67]}, "guest's Bader charge, e": 1.33, "guest's Bader volume, Å³": 8.9, "guest's moment, μB": 0.0, "relaxation volume, Å³": 5.6, "those distances in the perfect crystal, Å": {"Si": [2.58, 2.63, 2.63, 2.63, 2.63, 3.21, 3.21, 3.21, 3.21], "W": [2.61, 2.61, 2.61, 2.61, 2.61]}, "guest's distance from the site, Å": 0.01, "largest move of a host atom, Å": 0.05, "strain energy of the fixed cell, eV": 0.01, "atoms around the guest (x y z from it, Å)": "Si 0.00 0.00 2.60; W 0.00 0.00 -2.63; Si -1.62 -1.62 -1.34; Si 1.62 -1.62 -1.34; Si -1.62 1.62 -1.34; Si 1.62 1.62 -1.34; W -1.63 -1.63 1.34; W 1.63 -1.63 1.34; W -1.63 1.63 1.34; W 1.63 1.63 1.34; Si 0.00 -3.18 0.01; Si 3.18 0.00 0.01; Si -3.18 0.00 0.01; Si 0.00 3.18 0.01"}}, "added, as an interstitial": {"solution energy, eV": {"r²SCAN": 6.62, "PBEsol": 6.58, "RPBE": 6.31, "optB86b-vdW": 6.19}, "agreement": "r²SCAN, PBEsol, RPBE and optB86b-vdW put it from 6.19 to 6.62 eV, a spread of 6% of r²SCAN's value.", "in r²SCAN": {"form": "The guest lies off the sites, 0.72 Å from the nearest. Empty or shared site: Si (0.7 Å from the guest). An atom of Si (2.3 Å from the guest) lies off the sites, 2.18 Å from an atom of Si.", "guest's nearest atoms' distances, Å": {"Si": [2.32, 2.42, 2.42, 2.55, 2.67], "W": [2.46, 2.46, 2.73]}, "guest's moment, μB": 0.0, "relaxation volume, Å³": 24.7, "atoms around the guest (x y z from it, Å)": "Si 0.00 -2.25 0.59; Si -1.77 0.93 1.37; Si 1.77 0.92 1.37; W -1.72 1.00 -1.44; W 1.73 1.00 -1.44; Si 0.00 2.55 -0.09; Si 0.00 -0.69 -2.58; W 0.00 -0.76 2.63; W -1.63 -2.33 -1.31; W 1.64 -2.34 -1.31; Si -3.23 -0.67 -0.08; Si 3.24 -0.67 -0.08; Si -2.04 -2.31 1.34; Si 2.04 -2.31 1.34", "strain energy of the fixed cell, eV": 0.17}}}, "compared": {"W-rich": {"lowest of these sites": {"r²SCAN": "W site", "PBEsol": "W site", "RPBE": "W site", "optB86b-vdW": "W site"}, "each route's highest saddle over the guest on its lowest site, eV": {"as an interstitial": {"r²SCAN": 8.09, "PBEsol": 7.99, "RPBE": 7.74, "optB86b-vdW": 7.68}, "by W vacancies": {"r²SCAN": 10.14, "PBEsol": 9.85, "RPBE": 9.18, "optB86b-vdW": 9.33}}, "lowest of these routes": {"r²SCAN": "as an interstitial", "PBEsol": "as an interstitial", "RPBE": "as an interstitial", "optB86b-vdW": "as an interstitial"}}, "Si-rich": {"lowest of these sites": {"r²SCAN": "W site", "PBEsol": "W site", "RPBE": "W site", "optB86b-vdW": "W site"}, "each route's highest saddle over the guest on its lowest site, eV": {"as an interstitial": {"r²SCAN": 9.02, "PBEsol": 9.33, "RPBE": 8.65, "optB86b-vdW": 8.6}, "by W vacancies": {"r²SCAN": 9.2, "PBEsol": 8.52, "RPBE": 8.27, "optB86b-vdW": 8.4}}, "lowest of these routes": {"r²SCAN": "as an interstitial", "PBEsol": "by W vacancies", "RPBE": "by W vacancies", "optB86b-vdW": "by W vacancies"}}}, "notes_on_the_results": {"doubts": ["The route as an interstitial has doubts, which its own record lists.", "The route by W vacancies has doubts, which its own record lists."]}, "run_times": ["r²SCAN relaxation of the perfect supercell, in our DFT code (192 atoms): 130 s on 16 vCPUs (AMD EPYC).", "r²SCAN single points at the full cutoff, on the fine mesh with a search for lower electronic states, and on the coarse mesh, in our DFT code, 6 runs (192 to 193 atoms): 763 to 1,133 s each on 32 vCPUs (AMD EPYC, Intel Xeon).", "single points in PBEsol, RPBE, optB86b-vdW, in our DFT code, 4 runs (192 to 193 atoms): 189 to 941 s each on 8 vCPUs (AMD EPYC, Intel Xeon).", "relaxations of a reference crystal or molecule in each functional, in our DFT code, 8 runs (1 to 8 atoms): 4 to 53 s each on 8 vCPUs (AMD EPYC).", "a search for single sites' forms with the learned potential PET-OMat-S 1.0, which only proposes structures, 2 runs (192 atoms): 87 to 94 s each on 4 vCPUs (AMD EPYC).", "r²SCAN relaxations of one site, in our DFT code, 2 runs (192 atoms): 383 to 629 s each on 8 vCPUs (AMD EPYC).", "a search for forms and paths with the learned potential PET-OMat-S 1.0, which only proposes structures, 2 runs (193 atoms): 968 to 1,598 s each on 8 vCPUs (AMD EPYC).", "a stretch of the search for the lowest path, which is many r²SCAN relaxations and elastic bands, in our DFT code, 7 runs (193 atoms): 1,282 to 6,633 s each on 16 vCPUs (AMD EPYC, Intel Xeon)."]}